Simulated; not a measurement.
{"formula": "RbBaCrH6", "space_group": "F-43m", "property": "refractive index and optical absorption", "method": {"name": "r²SCAN by independent particles, moved to HSE06's gap, without excitons, local fields, phonons or spin–orbit coupling", "program": "dft", "known_error": "We have no test on magnets, and in our tests on 54 other crystals with direct gaps over 1.2 eV, it missed the refractive index measured below the gap by 3% on average."}, "notes": ["In a magnet one shift for all transitions is crude, and those within an ion's own shell, which colour many such crystals, are missing.", "HSE06 can open a false gap in a magnetic chalcogenide, pnictide or intermetallic compound of V, Cr, Fe, Co or Ni that is really a metal, or make a real gap far too wide: in one of our tests three times the measured one.", "The onsets share the error of HSE06's gap. In our tests on 44 magnetic insulators of 3d metals, HSE06 missed the measured gap, mostly an edge of absorption, by 0.7 eV on average, and was usually too wide.", "The remaining notes are on the crystal's structure and ground state.", "r²SCAN can choose the wrong magnetic order, or give one to a crystal that really has none."], "caution": "Some of these results are doubtful; see the notes after them.", "values": {"refractive_index_at_long_wavelengths": 1.78, "electronic_permittivity": 3.16, "refractive_index_at_589_nm": 1.82, "abbe_number": 29, "onset_of_direct_absorption_at_1_per_μm_eV": 4.99, "onset_above_band_gap_eV": 0.24, "onset_of_direct_absorption_at_10_per_μm_eV": 5.6, "direct_absorption_at_589_nm_per_μm": 0, "efficiency_of_an_ideal_solar_cell_0.5_μm_thick_by_direct_absorption_percent": 0.0}, "structure": {"cell": {"a": 8.179}, "sites": [["Rb", "4a", 0, 0, 0], ["Ba", "4b", 0.5, 0.5, 0.5], ["Cr", "4c", 0.25, 0.25, 0.25], ["H", "24g", 0.0379, 0.25, 0.25]], "relaxed_in": "r²SCAN", "starting_structure": "a calculated one, made by putting other elements into a structure from the Materials Project or the Crystallography Open Database and relaxing it with the learned potential PET-OMat"}, "ground_state": {"method": "r²SCAN", "program": "dft", "energy_above_hull_meV_per_atom": 0, "magnetic_order": "antiferromagnetic"}, "notes_on_the_results": {"notes": ["Every transition is moved up by 1.47 eV, which makes the least direct gap 4.76 eV, as in HSE06. That is also its band gap, to within 0.02 eV.", "The transition across r²SCAN's least direct gap is weak: its Kane energy 2|p|²/m is 0.02 eV, as a mean over polarisations. That is summed over the 3 transitions within about 0.03 eV of the lowest. The first transition at that point whose mean Kane energy is 1 eV or more lies 0.93 eV higher.", "The polarisations' onsets lie close together: their spread, from where one reaches 1 per μm to where all do, is 0.03 eV.", "Up to 12 eV, the mean ε₂, smoothed by 0.1 eV, has peaks of 4.8 at 6.5 eV, 4.3 at 7.3 eV and 3.6 at 9.1 eV.", "The order of its spins splits polarisations that the given structure makes alike, so the spread of the onsets is unsure, and the birefringence may owe something to that order.", "The remaining notes are on the crystal's structure and ground state.", "Without a U, the gap in r²SCAN of a compound with moments on an open d shell can be several times too narrow."]}, "run_times": {"this_property": ["HSE06 single point (18 atoms, 32 k-points, spin-polarised): 18 s on 16 vCPUs (Intel Xeon).", "r²SCAN single point with independent-particle optics (18 atoms, 216 k-points, 117 bands, k·p interpolation between the k-points, spin-polarised): 68 s on 16 vCPUs (Intel Xeon).", "r²SCAN single point with independent-particle optics (18 atoms, 216 k-points, 1 k-point for the optics, 50 empty bands, spin-polarised): 25 s on 16 vCPUs (Intel Xeon).", "Together these used 30 vCPU-minutes."]}}